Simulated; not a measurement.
{"formula": "Sr8Bi5S", "space_group": "I-4", "property": "electric field gradients and quadrupole couplings", "method": {"name": "r²SCAN+rVV10", "program": "dft", "known_error": "In our tests on 74 crystals, 83 quadrupole couplings of various elements lay typically 10% from the measured ones, and within 25% four times in five, though small ones can be far off."}, "notes": ["The gradients are for atoms at rest. Vzz is the tensor's principal value of largest size. A coupling is the size of eQVzz/h, for the isotope's tabulated quadrupole moment Q (Stone, IAEA, INDC(NDS)-0833, 2021, and for Bi arXiv:2503.19488). A site's number counts its element's sites in the structure's order. The gradients are calculated with harder PAW data than usual, which can change the gradients at elements other than Bi by about a tenth.", "Spin–orbit coupling is left out, which can move the gradients at and beside Bi. In our tests it moved some heavy elements' by next to nothing, and Bi's in Bi₂Se₃ by over half."], "caution": "Some of these results are doubtful; see the notes after them.", "values": {"sites": {"Sr1": {"Vzz_1e21_V_per_m2": 2.57, "asymmetry": 0.7, "isotope": "87Sr", "quadrupole_coupling_size_MHz": 19.0, "highest_NQR_line_MHz": 3.03}, "Sr2": {"Vzz_1e21_V_per_m2": 4.0, "asymmetry": 0.46, "isotope": "87Sr", "quadrupole_coupling_size_MHz": 29.5, "highest_NQR_line_MHz": 4.83}, "Bi1": {"Vzz_1e21_V_per_m2": 6.34, "asymmetry": 0.0, "Vzz_axis": "along c", "isotope": "209Bi", "quadrupole_coupling_size_MHz": 64.7, "highest_NQR_line_MHz": 10.8}, "Bi2": {"Vzz_1e21_V_per_m2": 18.2, "asymmetry": 0.48, "Vzz_axis": "at 83° to its shortest bond (to Sr)", "isotope": "209Bi", "quadrupole_coupling_size_MHz": 186, "highest_NQR_line_MHz": 30.3}, "S": {"Vzz_1e21_V_per_m2": 2.06, "asymmetry": 0.0, "isotope": "33S", "quadrupole_coupling_size_MHz": 3.46, "highest_NQR_line_MHz": 1.73}}}, "structure": {"cell": {"a": 9.909, "c": 10.099}, "sites": [["Sr", "8g", 0.0646, 0.1949, 0.2973], ["Sr", "8g", 0.0768, 0.3229, 0.9419], ["Bi", "2a", 0, 0, 0], ["Bi", "8g", 0.1261, 0.2512, 0.6206], ["S", "2c", 0, 0.5, 0.25]], "relaxed_in": "r²SCAN+rVV10", "starting_structure": "a calculated one from the Alexandria database"}, "ground_state": {"method": "r²SCAN+rVV10", "program": "dft", "energy_above_hull_meV_per_atom": 47, "magnetic_order": "none"}, "notes_on_the_results": {"notes": ["At Bi1, a coarser mesh of k-points changes the gradient by 11%.", "By Löwdin's projections, Bi1's p orbital along the axis of Vzz holds 1.30 electrons, and the two across it 1.30 each on average; Bi2's p orbital along the axis of Vzz holds 1.27 electrons, and the two across it 1.33 each on average. These counts move charge from anions to cations, so they compare only between sites with like neighbours, and to about 0.03 electron. In our tests an imbalance of under 0.2 electron followed the gradient poorly.", "At Sr1, Sr2 and S, a coarser mesh of k-points may change the gradient by up to a quarter, or by 0.04 × 10²¹ V/m² where it is small.", "The remaining notes are on the crystal's structure and ground state.", "The ground state's Fermi level lies about 0.4 eV below a gap of about 1.1 eV, with 1 hole between them for every 14 atoms.", "Spin–orbit coupling takes the ground state's density of states at the Fermi level from 0.51 to 0.34 per eV per atom. So large a change may come from a sharp peak, and is then unreliable."]}, "run_times": {"this_property": ["r²SCAN+rVV10 single point with electric field gradients, 2 runs (14 atoms, 800 eV cutoff): 49 s (192 k-points) and 81 s (500 k-points) on 16 vCPUs (AMD EPYC).", "r²SCAN+rVV10 single point (14 atoms, 192 k-points): 27 s on 16 vCPUs (AMD EPYC).", "Together these used 42 vCPU-minutes."]}}